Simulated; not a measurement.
{"formula": "CaMg2Ag", "space_group": "P4/nmm", "property": "Bader charges", "method": {"name": "r²SCAN, with Bader's analysis of the density", "program": "our DFT code", "known_error": "In our tests on over 100 crystals, our DFT code's and VASP's mean charges of an element differed by 0.01 e in the median, and by about 0.3 e at most, in perchlorates, where our DFT code's match a calculation with all the electrons."}, "notes": ["Sites are numbered by element in the order of the structure's list, and are given only where an element's atoms differ by 0.05 e or more.", "A Bader charge is not an oxidation state: in a salt it's usually smaller, and in an alloy it also counts how the atoms share the space.", "Our own script averages the atoms' charges, and gives any maximum of the density on a bond between two like atoms of a non-metal or metalloid to those atoms.", "Electrons between the atoms, as in an electride, count as an atom's unless the density has a maximum there."], "caution": "The crystal's structure or ground state is in some doubt; see the notes after the results.", "structure": {"origin_choice": 2, "cell": {"a": 4.232, "c": 11.217}, "sites": [["Ca", "2c", 0.25, 0.25, 0.2587], ["Mg", "2a", 0.75, 0.25, 0], ["Mg", "2c", 0.25, 0.25, 0.5711], ["Ag", "2c", 0.25, 0.25, 0.8283]], "relaxed_in": "r²SCAN", "starting_structure": "a calculated one from the Alexandria database"}, "values": {"mean_charges_e": {"Ca": 1.34, "Mg": 0.67, "Ag": -2.68}, "charges_of_unlike_sites_e": {"Mg1": 1.28, "Mg2": 0.06}, "mean_basin_volumes_Å3": {"Ca": 16.1, "Mg": 19.0, "Ag": 46.3}}, "ground_state": {"method": "r²SCAN", "program": "our DFT code", "energy_above_hull_meV_per_atom": 54, "magnetic_order": "none"}, "notes_on_the_results": {"notes": ["The remaining notes are on the crystal's structure and ground state.", "The crystal lies 54 meV per atom above another structure of this formula, one from OQMD in space group Cmcm."]}, "run_times": {"this_property": ["Our DFT code, r²SCAN single point with Bader charges (8 atoms, 432 k-points): 14 s on 4 vCPUs (AMD EPYC)."]}}